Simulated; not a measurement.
{"title": "A matched pair for the selective deposition of HfO₂: Hf(MeCp)₂Me(OMe), with EtOH as the inhibitor, on Ru(0001) and on HfO₂", "precursor": "Hf(MeCp)₂Me(OMe) [methoxo(methyl)bis(methylcyclopentadienyl)hafnium]", "inhibitor": "EtOH [ethanol]", "co-reactant": "H₂O [water]", "series": ["Selective deposition: each precursor, after EtOH [ethanol], on two surfaces. The first is bare Ru(0001), and the second is amorphous HfO₂ with 6.7 OH per nm²", "Selective deposition: Hf(MeCp)₂Me(OMe) [methoxo(methyl)bis(methylcyclopentadienyl)hafnium], after each inhibitor, on two surfaces. The first is bare Ru(0001), and the second is amorphous HfO₂ with 6.7 OH per nm²"], "method": "Plane-wave PAW DFT, on periodic slabs. Learned potentials quenched any glass and proposed the poses and paths, and r²SCAN+rVV10 refined the lowest, so it gives the structures, bond lengths and charges. The other functionals' energies are single points on those structures, with hybrids only where the slab has a gap. A lower pose or path may exist, and only a few sorts of first reaction were searched. On a layer those were up to three sorts at what is left of the surface, and one attack on the inhibitor.", "known_errors": "Such calculations failed our test of whether they predict a measured selectivity. A kinetic rule, which we fixed beforehand, turned their energies into a call of growth on one surface, on the other, or with no selectivity. It was right for 22 of 50 published cases (44%), where always saying “no selectivity” is right for 25. Of the 25 selective cases it got 6 and had 3 backwards, and it called 9 of the other 25 selective. Where all the functionals agreed it was right for 19 of 38. On 24 further cases it got 11, as does that same guess. This tests the slabs, the energies and that rule together, and says nothing of any one energy's accuracy. The simpler comparisons of rates that are given here weren't tested themselves, and neither they nor the methods' agreement should be read as a forecast of whether or where a film grows. Each surface is one small, ideal patch, which is taken to stay as it is. A rate is that of the most reactive site that was found, however scarce, so a face with few such sites can seem as reactive as one with many. Steps, grain boundaries, dirt, later reactions, the precursor's decomposition in the gas and the growth of nuclei are left out, so a ratio of first steps' rates isn't a film's selectivity. This method's transition states missed our check against measurements: r²SCAN+rVV10 put 18 of 19, mostly of small molecules on silicon and metals, lower against the gas than experiments do, and was off by 0.38 eV on average (76% of their mean size, or 3.7 decades in a rate at 250 °C), and rev-vdW-DF2 by 0.30 eV (59%). A second check judged r²SCAN+rVV10's mean errors by pass marks that we fixed beforehand. Its measurements are mostly of small molecules, and its desorptions mostly of weakly bound ones, near 200 K. The 55 free-energy barriers to desorption from metals were 22% off, mostly too high, which passes, but is no better than guessing one value for all (rev-vdW-DF2 was 30% off, mostly too low, and misses). Without Au and Ag r²SCAN+rVV10's error is 32%, which would miss. The 31 on bare oxides and graphite were 18% off, which passes (rev-vdW-DF2 was 29% off, and misses). The 20 prefactors of desorption were 1.5 decades off, mostly too high, which only just passes, but is no better than guessing one value for all. The 16 free-energy barriers to a first reaction on metals were 26% off, mostly too low, which misses (rev-vdW-DF2 was 26% off, mostly too low, and misses). The 14 free-energy barriers to a layer's decomposition on metals were 51% off, mostly too high, which misses, and is no better than guessing one value for all (rev-vdW-DF2 was 50% off, and misses). The worst was four times too high, in a perfect layer that left its fragments no free site, and 3 more layers gave no value. The 10 chances that a precursor reacts at a collision were 4.2 decades off, too high in 8, which misses, and is no better than guessing one value for all (rev-vdW-DF2 was 4.0 decades off, too high in 8, and misses). About half of those references are our estimates from the dose that saturates a face, whereas the calculation is for its best site. The 12 chances that H₂ or CH₄ reacts at a collision with a metal were 1.6 decades off, too high in 12, which passes (rev-vdW-DF2 was 1.0 decades off, too high in 10, and passes). The 43 full layers' densities were 27% off, which misses. On metals the outcome was right for 42 of 43 molecules that react on heating, and 18 of 27 that leave whole, which misses. Another 5 of its slowest cases hadn't ended. No rate was checked for a precursor of Mo, Ru or Hf, on a native oxide, or for any precursor on a layer.", "definitions": "Energies are electronic ones, in eV, with no zero-point term. A binding energy, a top and a reaction energy count from the surface and the molecule apart, and are negative where they lie lower. A reaction's top is its highest saddle, or what stands in for one, and its products may lie higher still. Its barrier is that top above the whole molecule's bound state, as it's given. No barrier was searched between that state and the gas or a path's start, so the desorption barrier is taken as the binding's size. A reaction's values are those of the site where its path was followed, and its product may lie lower at another. A table of the fastest reaction's rates takes each method's own fastest at each temperature. But on a layer each reaction's way in from the gas was followed too, and gives the top where it's the harder step. A layer's loss counts from the intact layer, with any co-reactant apart. It's that of one of the better-held molecules, so a weaker one may go sooner, and the last ones later. A method that has no value for it is given r²SCAN+rVV10's in the fates. Those and the uptakes are a freshly dosed layer's, before any co-reactant. A star marks what is bound to the surface, and ·H a molecule or ligand that has taken up a hydrogen.", "rates": {"about": "Rates are by transition-state theory, from each named method's energies on r²SCAN+rVV10's structures, with a value for each temperature. The spread is the range of the methods' logarithms. rev-vdW-DF2 and optB88-vdW are close kin, so their agreement shows little. Gases are ideal, with their translation, rigid rotation, symmetry number and spin. Calculated vibrations are r²SCAN+rVV10's harmonic ones, of the whole molecule and of the surface's light atoms that it engages. A small imaginary one counts as real, and any under 50 cm⁻¹ is raised to that. Estimated vibrations come from a rule of ours, which turns a gas's rigid motions into soft vibrations and is fitted to calculated ones, so their prefactors are only typical ones. On 919 calculated states, most of them outside that fit, it misses the free energy's thermal part by 12% on average (about 13-fold in a rate at 280 °C), and by far more with bulky ligands, so it's shifted to match a like calculated state where there is one. For a bulky precursor that is bonded or reacting on an insulator's layer, that shift instead comes from fits of ours to how tightly its structure is held, made on about 4,000 calculated states. With each face left out in turn, they miss those states' thermal part by 5% on average (about threefold in a rate at 250 °C). They're less sure in the most crowded states, and at a top that is no saddle. On a conductor's layer the same fits are used, and are less sure, since they were made on insulators. They're corrected there by half of their mean miss on the clean face, for that precursor or else for others. Every site is taken to cover 0.2 nm², to match the calculated one, to ignore its neighbours and to trap each molecule that strikes it while it's empty. Desorption follows from that by detailed balance. “At once” marks a constant over kT/h, about 10¹³ s⁻¹, where this theory fails and no spread is given. A reaction's rate is how fast an unreacted site is converted for good, if that were its only reaction. A product can fall back until its by-product leaves, or until a further step uses it up, which is assumed to take a second. Only the time that a site spends unreacted is counted, so a rate can exceed that step's. A layer's group that leaves as a molecule counts as lost only once it's in the gas. An H atom that splits off an arriving molecule on a metal is assumed not to return. The rate includes the wait for a molecule, so it can't exceed the collisions, and methods that all reach that limit may still differ on the barrier. Tunnelling, other conformers and a weakly bound molecule's free gliding are left out, so the spread isn't the whole error. These are single steps on an ideal face, and not rates of growth.", "celsius": [150, 250, 350], "pressures_Pa": {"precursor": 10, "inhibitor": 100, "co-reactant": 100}}, "surfaces": {"Ru(0001)": {"is": "bare Ru(0001)", "work_function_eV": {"r²SCAN+rVV10": 5.15}}, "HfO₂": {"is": "amorphous HfO₂ with 6.7 OH per nm²", "note": "This is one patch of 1.2 nm² of one glass, whose sites differ from each other and from other patches'.", "slab's_band_edges_from_the_vacuum_eV": {"r²SCAN+rVV10": {"highest_filled": -5.69, "lowest_empty": -1.4}, "HSE06-D3(BJ)": {"highest_filled": -6.39, "lowest_empty": -1.07}}}}, "precursor_on_the_clean_surfaces": {"Ru(0001)": {"cell": "1.01 nm², 64 atoms before the gas, 3×3 k-points and 540 eV", "doubts": ["Some of these results are doubtful; see the notes after them."], "whole_molecule": {"held_by": "2 bonds between its Hf and the face's Ru, 4 bonds between its C and the face's Ru, 1 bond between its H and the face's Ru and 1 bond between its O and the face's Ru", "shortest_distances_Å": {"its Hf to the face's Ru": 2.86, "its C to the face's Ru": 2.14, "its H to the face's Ru": 1.84}, "its_most_stretched_bond": "Hf–C, by 27%", "bader_charge_of_the_bound_molecule_e": -0.1, "binding_energy_eV": {"r²SCAN+rVV10": -2.46, "rev-vdW-DF2": -1.85, "optB88-vdW": -1.74, "spread": "0.72 eV (29%)"}, "vibrations": "calculated", "desorption": {"log10_prefactor_per_second_at_250_C": 21.5, "log10_rate_constant_per_second": {"r²SCAN+rVV10": [-8.8, -3.0, 1.0], "rev-vdW-DF2": [-1.5, 2.9, 5.9], "optB88-vdW": [-0.1, 4.0, 6.8], "spread": [8.7, 7.0, 5.8]}}}, "fastest_reaction_by_r²SCAN+rVV10_at_250_C": {"equation": "Hf(MeCp)₂Me(OMe) → C₁₄H₁₉HfO* + H*, by C–H scission", "doubts": ["Some of these results are doubtful; see the notes after them."], "sort": "scission of one of its C–H bonds", "lengths_at_its_top_Å": {"C–H, parting": 1.51}, "bader_charge_of_the_gas's_atoms_at_its_end_e": -0.52, "reaction_energy_eV": {"r²SCAN+rVV10": -3.2, "rev-vdW-DF2": -2.58, "optB88-vdW": -2.44, "spread": "0.76 eV (24%)"}, "vibrations": "calculated", "log10_prefactor_per_second_at_250_C": 13.2, "notes_on_the_results": {"doubts": ["On its path the molecule comes near its periodic image, so the values include that contact."]}}, "other_reactions": [{"equation": "Hf(MeCp)₂Me(OMe) → Hf(MeCp)₂(OMe)* + Me*", "no_result": "DFT followed it, but its top, its product or its rate was unsound, so its values are left out. As calculated it wasn't clearly faster than those that are given, though it might be."}], "notes_on_the_results": {"doubts": ["The bound molecule comes within 2.8 Å of its periodic image, so its energy includes that contact.", "The bound molecule has a bond far longer than in the gas (Hf–C, by 27%), so it's only loosely called whole."]}}}, "inhibitor_on_the_clean_surfaces": {"Ru(0001)": {"cell": "1.01 nm², 64 atoms before the gas, 3×3 k-points and 540 eV", "whole_molecule": {"held_by": "1 bond between its O and the face's Ru", "shortest_distances_Å": {"its O to the face's Ru": 2.25}, "bader_charge_of_the_bound_molecule_e": 0.02, "binding_energy_eV": {"r²SCAN+rVV10": -1.01, "rev-vdW-DF2": -0.82, "optB88-vdW": -0.85, "spread": "0.19 eV (19%)"}, "vibrations": "calculated", "desorption": {"log10_prefactor_per_second_at_250_C": 16.4, "log10_rate_constant_per_second": {"r²SCAN+rVV10": [5.4, 7.5, 8.9], "rev-vdW-DF2": [7.6, 9.3, 10.5], "optB88-vdW": [7.2, 9.0, 10.2], "spread": [2.2, 1.8, 1.6]}}}, "fastest_reaction_by_r²SCAN+rVV10_at_250_C": {"equation": "EtOH → C₂H₅O* + H*, by C–H scission", "doubts": ["Some of these results are doubtful; see the notes after them."], "sort": "scission of one of its C–H bonds", "lengths_at_its_top_Å": {"C–H, parting": 1.52}, "bader_charge_of_the_gas's_atoms_at_its_end_e": -0.55, "barrier_eV": {"r²SCAN+rVV10": 0.56, "rev-vdW-DF2": 0.59, "optB88-vdW": 0.7, "spread": "0.14 eV (25%)"}, "top_eV": {"r²SCAN+rVV10": -0.45, "rev-vdW-DF2": -0.23, "optB88-vdW": -0.15, "spread": "0.30 eV (67%)"}, "reaction_energy_eV": {"r²SCAN+rVV10": -1.32, "rev-vdW-DF2": -1.01, "optB88-vdW": -0.89, "spread": "0.43 eV (33%)"}, "vibrations": "calculated", "log10_prefactor_per_second_at_250_C": 12.0, "notes_on_the_results": {"doubts": ["By r²SCAN+rVV10 at 250 °C its H could return within a second, so its rate holds only if that H is carried off."]}}, "log10_rate_of_the_fastest_reaction_per_site_per_second": {"r²SCAN+rVV10": [5.5, 5.4, 5.0], "rev-vdW-DF2": [4.8, 4.2, 3.8], "optB88-vdW": [4.6, 4.0, 3.7], "spread": [0.9, 1.4, 1.3]}, "other_reactions": [{"equation": "EtOH → OEt* + H*, by O–H scission", "r²SCAN+rVV10": {"top_eV": -0.23, "reaction_energy_eV": -1.74}}]}, "HfO₂": {"cell": "1.19 nm², 105 atoms before the gas, 1×1 k-points and 540 eV", "whole_molecule": {"held_by": "1 bond between its O and the face's Hf and 1 hydrogen bond between its H and the face's O", "shortest_distances_Å": {"its O to the face's Hf": 2.28, "its H to the face's O": 1.73}, "its_most_stretched_bond": "O–H, by 4%", "bader_charge_of_the_bound_molecule_e": 0.01, "binding_energy_eV": {"r²SCAN+rVV10": -1.2, "rev-vdW-DF2": -1.04, "optB88-vdW": -1.2, "HSE06-D3(BJ)": -1.16, "ωB97M-V": -1.21, "spread": "0.17 eV (14%)"}, "vibrations": "calculated", "desorption": {"log10_prefactor_per_second_at_250_C": 17.5, "log10_rate_constant_per_second": {"r²SCAN+rVV10": [4.4, 7.0, 8.6], "rev-vdW-DF2": [6.4, 8.5, 10.0], "optB88-vdW": [4.5, 7.0, 8.7], "HSE06-D3(BJ)": [4.9, 7.3, 9.0], "ωB97M-V": [4.4, 6.9, 8.6], "spread": [2.0, 1.6, 1.4]}}}, "fastest_reaction_by_r²SCAN+rVV10_at_250_C": {"equation": "OH* + EtOH → OEt* + H₂O", "sort": "condensation of its O–H with the face's O–H group", "lengths_at_its_top_Å": {"O–H, parting": 1.18, "H–O, forming": 1.24, "Hf–O, forming": 2.22}, "barrier_eV": {"r²SCAN+rVV10": 0.57, "rev-vdW-DF2": 0.54, "optB88-vdW": 0.59, "HSE06-D3(BJ)": 0.59, "ωB97M-V": 0.67, "spread": "0.13 eV (23%)"}, "top_eV": {"r²SCAN+rVV10": -0.63, "rev-vdW-DF2": -0.51, "optB88-vdW": -0.61, "HSE06-D3(BJ)": -0.58, "ωB97M-V": -0.53, "spread": "0.12 eV (19%)"}, "reaction_energy_with_the_by_product_in_the_gas_eV": {"r²SCAN+rVV10": -0.07, "rev-vdW-DF2": -0.04, "optB88-vdW": -0.09, "HSE06-D3(BJ)": -0.12, "ωB97M-V": -0.05, "spread": "0.08 eV"}, "desorption_barrier_of_the_by_product_eV": {"r²SCAN+rVV10": 0.97, "rev-vdW-DF2": 0.82, "optB88-vdW": 0.91, "HSE06-D3(BJ)": 0.85, "ωB97M-V": 0.98, "spread": "0.16 eV (16%)"}, "vibrations": "calculated", "log10_prefactor_per_second_at_250_C": 13.0}, "log10_rate_of_the_fastest_reaction_per_site_per_second": {"rev-vdW-DF2": [5.2, 4.8], "optB88-vdW": [4.9, 5.2], "HSE06-D3(BJ)": [5.4, 5.2], "ωB97M-V": [4.4, 4.9]}, "other_reactions": [{"equation": "EtOH → OEt* + H*, by O–H scission", "r²SCAN+rVV10": {"top_eV": -0.63, "reaction_energy_eV": -1.04}, "notes_on_the_results": {"doubts": ["At 250 °C its product mostly falls back."]}}]}}, "inhibitor_layers": {"Ru(0001)": {"form": "a layer of C₂H₅O from EtOH, held by O–Ru bonds (EtOH → C₂H₅O* + ½ H₂)", "molecules_in_the_cell": 9, "molecules_per_nm2": 5.7, "height_Å": 4.6, "bonds_to_the_face": {"O–Ru": {"for_each_molecule": 2.6, "mean_Å": 2.17}}, "share_of_the_face_hidden_from_above": 0.93, "widest_opening_from_above_Å": 1.1, "widest_opening_with_one_missing_Å": 1.6, "energy_of_adding_the_first_eV": {"r²SCAN+rVV10": -1.15, "rev-vdW-DF2": -1.01, "optB88-vdW": -1.08, "spread": "0.14 eV (12%)"}, "loss_by_heat": {"equation": "C₂H₅O* → C₂H₄O + H*", "doubts": ["Some of these results are doubtful; see the notes after them."], "top_eV": {"r²SCAN+rVV10": 0.62, "rev-vdW-DF2": 0.59, "optB88-vdW": 0.67, "spread": "0.08 eV (13%)"}, "note": "In r²SCAN+rVV10 its top is crossed far faster than this, and the rate is set by the escape of what leaves.", "reaction_energy_with_the_by_product_adsorbed_eV": {"r²SCAN+rVV10": -0.02, "rev-vdW-DF2": -0.02, "optB88-vdW": 0.07, "spread": "0.09 eV"}, "reaction_energy_with_the_by_product_in_the_gas_eV": {"r²SCAN+rVV10": 1.34, "rev-vdW-DF2": 1.13, "optB88-vdW": 1.29, "spread": "0.21 eV (16%)"}, "vibrations": "calculated", "log10_rate_per_molecule_per_second": {"r²SCAN+rVV10": [3.2, 6.1, 8.0], "rev-vdW-DF2": [5.7, 8.0, 9.2], "optB88-vdW": [4.8, 7.2, 8.6], "spread": [2.5, 1.9, 1.2]}, "notes_on_the_results": {"doubts": ["The layer is crowded, in that its weakest molecule gains 0.6 eV less than a lone one in r²SCAN+rVV10. Any one molecule's loss can relieve that, so a fast loss may only thin the layer."]}}, "loss_by_H₂O": {"equation": "C₂H₅O* + H₂O → EtOH + OH*", "doubts": ["Some of these results are doubtful; see the notes after them."], "top_eV": {"r²SCAN+rVV10": -0.49, "rev-vdW-DF2": -0.27, "optB88-vdW": -0.29, "spread": "0.22 eV (45%)"}, "note": "In r²SCAN+rVV10 its top is crossed far faster than this, and the rate is set by the escape of what leaves.", "reaction_energy_with_the_by_product_adsorbed_eV": {"r²SCAN+rVV10": -0.52, "rev-vdW-DF2": -0.3, "optB88-vdW": -0.34, "spread": "0.22 eV (42%)"}, "reaction_energy_with_the_by_product_in_the_gas_eV": {"r²SCAN+rVV10": 0.42, "rev-vdW-DF2": 0.35, "optB88-vdW": 0.4, "spread": "0.07 eV (17%)"}, "vibrations": "calculated", "log10_rate_per_molecule_per_second": {"r²SCAN+rVV10": [1.8, 2.8, 3.4], "rev-vdW-DF2": [2.7, 3.3, 3.3], "optB88-vdW": [2.1, 3.0, 3.3], "spread": [0.9, 0.5, 0.1]}, "notes_on_the_results": {"doubts": ["This is of H₂O's binding. The face has rearranged under the bound molecule, in that 2 of its Ru–O bonds parted. The binding includes that, and no barrier to it was searched for.", "The layer is crowded, in that its weakest molecule gains 0.6 eV less than a lone one in r²SCAN+rVV10. Any one molecule's loss can relieve that, so a fast loss may only thin the layer."]}}}, "HfO₂": {"form": "a layer of C₂H₅O from EtOH, held by O–Hf bonds, in place of some of the face's OH (EtOH + OH* → C₂H₅O* + H₂O)", "molecules_in_the_cell": 7, "molecules_per_nm2": 5.9, "height_Å": 2.4, "bonds_to_the_face": {"O–Hf": {"for_each_molecule": 1.7, "mean_Å": 2.14}}, "share_of_the_face_hidden_from_above": 0.85, "widest_opening_from_above_Å": 3.0, "widest_opening_with_one_missing_Å": 3.3, "face's_protons_left_in_the_cell": {"O–H": 1}, "energy_of_adding_the_first_eV": {"r²SCAN+rVV10": -0.16, "rev-vdW-DF2": -0.15, "optB88-vdW": -0.19, "HSE06-D3(BJ)": -0.18, "ωB97M-V": -0.16, "spread": "0.04 eV (25%)"}, "loss_by_heat": {"equation": "C₂H₅O* + H* → EtOH", "top_eV": {"r²SCAN+rVV10": 0.56, "rev-vdW-DF2": 0.48, "optB88-vdW": 0.5, "HSE06-D3(BJ)": 0.57, "ωB97M-V": 0.62, "spread": "0.14 eV (25%)"}, "reaction_energy_with_the_by_product_in_the_gas_eV": {"r²SCAN+rVV10": 1.13, "rev-vdW-DF2": 0.88, "optB88-vdW": 1.02, "HSE06-D3(BJ)": 1.08, "ωB97M-V": 1.12, "spread": "0.25 eV (22%)"}, "vibrations": "calculated", "log10_rate_per_molecule_per_second": {"r²SCAN+rVV10": [5.6, 8.0, 9.4], "rev-vdW-DF2": [8.4, 9.7, 10.4], "optB88-vdW": [6.9, 8.9, 10.0], "HSE06-D3(BJ)": [6.2, 8.4, 9.5], "ωB97M-V": [5.7, 7.9, 9.1], "spread": [2.8, 1.8, 1.3]}, "notes_on_the_results": {"doubts": ["The step C₂H₅O* + H* → EtOH uses up a cell's 1 remaining acidic H, so by itself it can take at most 1 of its 7 molecules, and only thins the layer."]}}, "loss_by_H₂O": {"equation": "C₂H₅O* + H₂O → EtOH + OH*", "top_eV": {"r²SCAN+rVV10": -0.39, "rev-vdW-DF2": -0.26, "optB88-vdW": -0.33, "HSE06-D3(BJ)": -0.23, "ωB97M-V": -0.32, "spread": "0.16 eV (41%)"}, "reaction_energy_with_the_by_product_in_the_gas_eV": {"r²SCAN+rVV10": 0.16, "rev-vdW-DF2": 0.16, "optB88-vdW": 0.26, "HSE06-D3(BJ)": 0.21, "ωB97M-V": 0.21, "spread": "0.10 eV (62%)"}, "vibrations": "calculated", "log10_rate_per_molecule_per_second": {"r²SCAN+rVV10": [3.8, 5.2, 5.0], "rev-vdW-DF2": [4.8, 4.5, 4.1], "optB88-vdW": [3.3, 4.5, 4.5], "HSE06-D3(BJ)": [4.3, 4.2, 3.9], "ωB97M-V": [3.2, 4.5]}}}}, "precursor_on_a_full_layer": {"Ru(0001)": {"note": "These take the layer as given, though r²SCAN+rVV10 doesn't show it to stay at 150 or 250 or 350 °C.", "cell": "1.57 nm², with 172 atoms in the slab and its layer, 2×2 k-points and a cutoff of 540 eV", "whole_molecule": {"held_by": "no bond or hydrogen bond, going by distances", "shortest_distances_Å": {"its O to an inhibitor's H": 2.46}, "height_of_its_Hf_above_the_undisturbed_layer's_highest_heavy_atom_Å": 3.3, "bader_charge_of_the_bound_molecule_e": 0.0, "binding_energy_eV": {"r²SCAN+rVV10": -0.59, "rev-vdW-DF2": -0.52, "optB88-vdW": -0.83, "spread": "0.31 eV (53%)"}, "vibrations": "estimated", "desorption": {"log10_rate_constant_per_second": {"r²SCAN+rVV10": ["at once", "at once", "at once"], "rev-vdW-DF2": ["at once", "at once", "at once"], "optB88-vdW": [10.1, 11.8, 12.9]}}}, "fastest_reaction_by_r²SCAN+rVV10_at_250_C": {"equation": "Hf(MeCp)₂Me(OMe) → C₁₄H₁₉HfO* + H*, by C–H scission", "doubts": ["Some of these results are doubtful; see the notes after them."], "sort": "scission of one of its C–H bonds", "lengths_at_its_top_Å": {"C–H, parting": 1.65}, "reaction_energy_eV": {"r²SCAN+rVV10": 0.55, "rev-vdW-DF2": 0.91, "optB88-vdW": 0.65, "spread": "0.36 eV (65%)"}, "vibrations": "estimated", "log10_prefactor_per_second_at_250_C": 10.7, "notes_on_the_results": {"doubts": ["By r²SCAN+rVV10 at 250 °C its H could return within a second, so its rate holds only if that H is carried off.", "Its saddle wasn't followed down to the reactants and the products."]}}, "log10_rate_of_the_fastest_reaction_per_site_per_second": {"r²SCAN+rVV10": [-14.7, -12.7, -11.3], "rev-vdW-DF2": [-18.7, -15.9, -14.0], "optB88-vdW": [-15.4, -13.2, -11.8], "spread": [4.0, 3.2, 2.7]}, "other_reactions": [{"equation": "Hf(MeCp)₂Me(OMe) → Hf(MeCp)₂(OMe)* + Me*", "doubts": ["Some of these results are doubtful; see the notes after them."], "r²SCAN+rVV10": {"reaction_energy_eV": 0.44}, "notes_on_the_results": {"doubts": ["Its saddle wasn't followed down to the reactants and the products.", "Its product has a HfC₁₃H₁₇O with no bond to the face or the layer. Whether that would stay wasn't calculated.", "The search moved inhibitors by up to 4.0 Å across the face, and the energies include that. No barrier to those moves was calculated, so the layer may block more than this shows."]}}, {"equation": "[C₂H₅O]* + Hf(MeCp)₂Me(OMe) → Me* + [C₂H₅O]Hf(MeCp)₂(OMe), where the inhibitor's group is in square brackets", "doubts": ["Some of these results are doubtful; see the notes after them."], "notes_on_the_results": {"doubts": ["Its saddle wasn't followed down to the reactants and the products.", "The surface without what leaves was built afresh from the undisturbed layer, which gave a lower form than the search's own. No path to that form was searched."]}}]}, "HfO₂": {"note": "These take the layer as given, though r²SCAN+rVV10 doesn't show it to stay at 150 or 250 or 350 °C.", "cell": "1.19 nm², with 147 atoms in the slab and its layer, 1×1 k-points and a cutoff of 540 eV", "not_searched": ["The clean face's reaction Hf(MeCp)₂Me(OMe) → Hf(MeCp)₂(OMe)* + Me* wasn't searched here."], "whole_molecule": {"held_by": "no bond or hydrogen bond, going by distances", "shortest_distances_Å": {"its H to an inhibitor's H": 2.15}, "height_of_its_Hf_above_the_undisturbed_layer's_highest_heavy_atom_Å": 1.1, "bader_charge_of_the_bound_molecule_e": 0.0, "binding_energy_eV": {"r²SCAN+rVV10": -0.84, "rev-vdW-DF2": -0.72, "optB88-vdW": -1.14, "HSE06-D3(BJ)": -0.91, "ωB97M-V": -1.02, "spread": "0.42 eV (50%)"}, "vibrations": "estimated", "desorption": {"log10_prefactor_per_second_at_250_C": 18.8, "log10_rate_constant_per_second": {"r²SCAN+rVV10": [10.1, 11.8, 12.9], "rev-vdW-DF2": [11.5, 12.9, "at once"], "optB88-vdW": [6.5, 8.9, 10.5], "HSE06-D3(BJ)": [9.3, 11.1, 12.3], "ωB97M-V": [7.9, 10.0, 11.4], "spread": [5.0, 4.0, null]}}}, "log10_rate_of_the_fastest_reaction_per_site_per_second": {"r²SCAN+rVV10": [-28.9, -24.2, -21.0], "rev-vdW-DF2": [-29.0, -24.3, -21.0], "optB88-vdW": [-24.6, -20.7, -18.1], "HSE06-D3(BJ)": [-29.1, -24.4, -21.1], "ωB97M-V": [-27.7, -23.3, -20.2], "spread": [4.5, 3.7, 3.0]}, "other_reactions": [{"equation": "O–H* + Hf(MeCp)₂Me(OMe) → O–Hf(MeCp)₂(OMe)* + CH₄", "doubts": ["Its way in between the inhibitors wasn't followed all the way from the gas, and may have a higher point.", "Some of these results are doubtful; see the notes after them."], "notes_on_the_results": {"doubts": ["Its saddle wasn't followed down to the reactants and the products.", "The search drew one of the face's own O atoms 3.8 Å up, and the energies include that. No barrier to that was calculated.", "The search drew one of the face's own O atoms 3.8 Å up in the products, and the energies include that. No barrier to that was calculated.", "Other bonds changed too, or an inhibitor was pushed up, and the energies include that."]}}, {"equation": "[C₂H₅O]* + Hf(MeCp)₂Me(OMe) → Me* + [C₂H₅O]Hf(MeCp)₂(OMe), where the inhibitor's group is in square brackets", "doubts": ["Its way in between the inhibitors wasn't followed all the way from the gas, and may have a higher point.", "Some of these results are doubtful; see the notes after them."], "notes_on_the_results": {"doubts": ["Other bonds changed too, or an inhibitor was pushed up, and the energies include that."]}}]}}, "precursor_on_a_layer_with_one_molecule_missing": {"Ru(0001)": {"note": "These take the layer as given, though r²SCAN+rVV10 doesn't show it to stay at 150 or 250 or 350 °C.", "cell": "1.57 nm², with 164 atoms in the slab and its layer, 2×2 k-points and a cutoff of 540 eV", "not_searched": ["The products of scission of its Hf–Me bond didn't keep their bonds as DFT relaxed them."], "whole_molecule": {"held_by": "no bond or hydrogen bond, going by distances", "shortest_distances_Å": {"its H to an inhibitor's H": 2.14}, "height_of_its_Hf_above_the_undisturbed_layer's_highest_heavy_atom_Å": 3.0, "bader_charge_of_the_bound_molecule_e": 0.0, "binding_energy_eV": {"r²SCAN+rVV10": -0.7, "rev-vdW-DF2": -0.57, "optB88-vdW": -0.85, "spread": "0.28 eV (40%)"}, "vibrations": "estimated", "desorption": {"log10_rate_constant_per_second": {"r²SCAN+rVV10": [11.7, "at once", "at once"], "rev-vdW-DF2": ["at once", "at once", "at once"], "optB88-vdW": [10.0, 11.7, 12.8]}}}, "fastest_reaction_by_r²SCAN+rVV10_at_250_C": {"equation": "Hf(MeCp)₂Me(OMe) → C₁₄H₁₉HfO* + H*, by C–H scission", "doubts": ["Some of these results are doubtful; see the notes after them."], "sort": "scission of one of its C–H bonds", "lengths_at_its_top_Å": {"C–H, parting": 1.61}, "barrier_eV": {"r²SCAN+rVV10": 0.79, "rev-vdW-DF2": 0.97, "optB88-vdW": 0.98, "spread": "0.19 eV (24%)"}, "reaction_energy_eV": {"r²SCAN+rVV10": -0.38, "rev-vdW-DF2": -0.05, "optB88-vdW": -0.36, "spread": "0.33 eV (87%)"}, "vibrations": "estimated", "log10_prefactor_per_second_at_250_C": 10.9, "notes_on_the_results": {"doubts": ["By r²SCAN+rVV10 at 250 °C its H could return within a second, so its rate holds only if that H is carried off.", "Its saddle wasn't followed down to the reactants and the products.", "The search moved inhibitors by up to 2.7 Å across the face, and the energies include that. No barrier to those moves was calculated, so the layer may block more than this shows."]}}, "log10_rate_of_the_fastest_reaction_per_site_per_second": {"r²SCAN+rVV10": [-4.0, -4.1, -4.0], "rev-vdW-DF2": [-7.9, -7.2, -6.6], "optB88-vdW": [-4.6, -4.5, -4.4], "spread": [3.9, 3.1, 2.6]}, "other_reactions": [{"equation": "[C₂H₅O]* + Hf(MeCp)₂Me(OMe) → Me* + [C₂H₅O]Hf(MeCp)₂(OMe), where the inhibitor's group is in square brackets", "doubts": ["Some of these results are doubtful; see the notes after them."], "r²SCAN+rVV10": {"reaction_energy_with_the_by_product_in_the_gas_eV": -0.72}, "notes_on_the_results": {"doubts": ["Its saddle wasn't followed down to the reactants and the products.", "The surface without what leaves was built afresh from the undisturbed layer, which gave a lower form than the search's own. No path to that form was searched."]}}]}, "HfO₂": {"note": "These take the layer as given, though r²SCAN+rVV10 doesn't show it to stay at 150 or 250 or 350 °C.", "cell": "1.19 nm², with 141 atoms in the slab and its layer, 1×1 k-points and a cutoff of 540 eV", "not_searched": ["The clean face's reaction Hf(MeCp)₂Me(OMe) → Hf(MeCp)₂(OMe)* + Me* wasn't searched here."], "whole_molecule": {"held_by": "no bond or hydrogen bond, going by distances", "shortest_distances_Å": {"its H to the face's Hf": 2.69}, "height_of_its_Hf_above_the_undisturbed_layer's_highest_heavy_atom_Å": 0.3, "bader_charge_of_the_bound_molecule_e": 0.0, "binding_energy_eV": {"r²SCAN+rVV10": -0.96, "rev-vdW-DF2": -0.81, "optB88-vdW": -1.23, "HSE06-D3(BJ)": -1.03, "ωB97M-V": -1.11, "spread": "0.42 eV (44%)"}, "vibrations": "estimated", "desorption": {"log10_prefactor_per_second_at_250_C": 18.8, "log10_rate_constant_per_second": {"r²SCAN+rVV10": [8.7, 10.6, 11.9], "rev-vdW-DF2": [10.4, 12.0, 13.1], "optB88-vdW": [5.4, 8.0, 9.7], "HSE06-D3(BJ)": [7.8, 9.9, 11.3], "ωB97M-V": [6.9, 9.2, 10.7], "spread": [5.0, 4.0, 3.4]}}}, "fastest_reaction_by_r²SCAN+rVV10_at_250_C": {"equation": "O–H* + Hf(MeCp)₂Me(OMe) → O–Hf(MeCp)₂(OMe)* + CH₄", "doubts": ["Some of these results are doubtful; see the notes after them."], "sort": "exchange of its Me with the face's O–H", "lengths_at_its_top_Å": {"O–H, parting": 1.12, "Hf–C, parting": 2.41, "H–C, forming": 1.48, "Hf–O, forming": 2.34}, "barrier_eV": {"r²SCAN+rVV10": 2.56, "rev-vdW-DF2": 2.6, "optB88-vdW": 2.5, "HSE06-D3(BJ)": 2.53, "ωB97M-V": 2.64, "spread": "0.14 eV (5%)"}, "reaction_energy_with_the_by_product_in_the_gas_eV": {"r²SCAN+rVV10": -0.33, "rev-vdW-DF2": -0.13, "optB88-vdW": -0.65, "HSE06-D3(BJ)": -0.4, "ωB97M-V": -0.4, "spread": "0.52 eV (158%)"}, "desorption_barrier_of_the_by_product_eV": "The products lie under 0.1 eV higher apart than where the path ended, which may be a strained state.", "vibrations": "estimated", "log10_prefactor_per_second_at_250_C": 11.7, "notes_on_the_results": {"doubts": ["Other bonds changed too, or an inhibitor was pushed up, and the energies include that."]}}, "log10_rate_of_the_fastest_reaction_per_site_per_second": {"r²SCAN+rVV10": [-22.5, -18.9, -16.3], "rev-vdW-DF2": [-24.8, -20.7, -17.8], "optB88-vdW": [-18.6, -15.6, -13.6], "HSE06-D3(BJ)": [-21.3, -17.9, -15.5], "ωB97M-V": [-21.7, -18.2, -15.8], "spread": [6.2, 4.2]}, "other_reactions": [{"equation": "O–H* + Hf(MeCp)₂Me(OMe) → O–Hf(MeCp)₂Me* + MeOH", "doubts": ["Some of these results are doubtful; see the notes after them."], "r²SCAN+rVV10": {"reaction_energy_with_the_by_product_in_the_gas_eV": 2.09}, "notes_on_the_results": {"doubts": ["Other bonds changed too, or an inhibitor was pushed up, and the energies include that."]}}]}}, "comparison": {"about": "These are calculated steps on ideal slabs, and no forecast of whether or where a film grows, even where the methods agree. A rule that we built on such steps called 22 of 50 published cases of selective deposition rightly (44%), where always saying “no selectivity” gets 25. What follows comes from the same states as the rates above. The precursor's uptake is how often an empty site gains it for at least a second. Where the bound molecule stays that long, every collision is assumed to count, less any that a calculated saddle before that state turns back. Otherwise it's the collisions times the chance of its likeliest reaction that leaves its central atom there. It has a range where a product can fall back or carry that atom off, or where the whole molecule, if it ignored its neighbours, would fill most sites but leaves within a second, as the further step that uses that state up takes a second or no time. Where r²SCAN+rVV10 has a by-product leave within that second, its calculated exit is the further step, and gives no range. By our own criterion the inhibitor stays where a lone molecule takes the layer's form within 100 s at 100 Pa, and then can't return to the gas within a second. A form that loses an H to a metal, or an acidic one to a bare metallic nitride's N or a metal's adsorbed O (whose hop to the metal is assumed), stays instead unless it's over 0.2 eV uphill in free energy, with that H adsorbed or gone as H₂ at 0.1 Pa, and always where we lack the H's energy. The layer is then taken to be complete, unless heat removes one of its molecules, or takes one over the top of a scission on a metal (other than a β hydrogen's), within a second, which may only thin it, and the precursor then has no rate. Nor has it where a form that wouldn't last crosses such a top, or loses one of two fragments other than H, sooner than it returns to the gas. Otherwise, where no form stays the surface is taken to be clean, though a few molecules may still break there, and where only another form does, whose layer wasn't calculated, the precursor has no rate. A layer is full by our own cut-off on what a further molecule gains, and a missing molecule's site is as it was before the inhibitor came. Further bonds, cross-links and reactions of a molecule's leftover ligands are left out, and only a few sorts of loss were searched. A form that has given off a by-product is assumed not to return, though on a hydroxylated oxide it might, by taking a neighbouring OH's proton.", "the_inhibitor's_fate": {"Ru(0001)": {"r²SCAN+rVV10": ["thins or decomposes", "thins or decomposes", "thins or decomposes"], "rev-vdW-DF2": ["thins or decomposes", "thins or decomposes", "thins or decomposes"], "optB88-vdW": ["thins or decomposes", "thins or decomposes", "thins or decomposes"]}, "HfO₂": {"r²SCAN+rVV10": ["is thinned by heat", "is thinned by heat", "is thinned by heat"], "rev-vdW-DF2": ["is thinned by heat", "is thinned by heat", "is thinned by heat"], "optB88-vdW": ["is thinned by heat", "is thinned by heat", "is thinned by heat"], "HSE06-D3(BJ)": ["is thinned by heat", "is thinned by heat", "is thinned by heat"], "ωB97M-V": ["is thinned by heat", "is thinned by heat", "is thinned by heat"]}}, "log10_of_the_precursor's_uptake_on_Ru(0001)_over_that_on_HfO₂": {"without the inhibitor": {"r²SCAN+rVV10": ["0.0 to 1.3", 2.6, 3.3], "rev-vdW-DF2": [3.9, 4.4, 4.9], "optB88-vdW": ["0.0 to 1.1", "0.0 to 2.1", 2.8], "spread": [3.9, 4.4, 2.1]}}, "at_250_C": {"the inhibitor": "By r²SCAN+rVV10, on Ru(0001) the inhibitor thins or decomposes, and on HfO₂ it is thinned by heat. On Ru(0001) the layer's form lasts only if the H that it loses is carried off. On Ru(0001) heat removes a better-held molecule of the layer in about 10^-6 s (C₂H₅O* → C₂H₄O + H*, +1.3 eV). What that leaves can differ from the calculated gap. On Ru(0001) H₂O removes a better-held molecule of the layer in about 10^-3 s (C₂H₅O* + H₂O → EtOH + OH*, +0.4 eV), which may only thin it, as it's crowded. What that leaves can differ from the calculated gap. On HfO₂ heat removes a better-held molecule of the layer in about 10^-8 s (C₂H₅O* + H* → EtOH, +1.1 eV), but that uses up the acidic H, and so only thins it. What that leaves can differ from the calculated gap. On HfO₂ H₂O removes a better-held molecule of the layer in about 10^-5 s (C₂H₅O* + H₂O → EtOH + OH*, +0.2 eV). What that leaves can differ from the calculated gap.", "without the inhibitor": "By r²SCAN+rVV10, on Ru(0001) the precursor binds by 2.5 eV and stays, and is assumed to be taken up at every collision, which is an upper limit, as any barrier on its way in is left out. On Ru(0001) its bound state already has a bond far longer than in the gas, and so is partly reacted. On HfO₂ the precursor is taken up by reacting (O–H* + Hf(MeCp)₂Me(OMe) → O–Hf(MeCp)₂Me* + MeOH), at about 10^1 s⁻¹. On HfO₂ that reaction may have an easier way than the one that is given, so the rate may be too low. Its calculated uptake is at least tenfold faster on Ru(0001) by r²SCAN+rVV10 and rev-vdW-DF2, but left undecided between the two by optB88-vdW. It's over 1 s⁻¹ on both by r²SCAN+rVV10 and optB88-vdW."}}, "run_times": {"about": "Measured hours of all the calculations that this pair draws on, most of which other records share. A card is a GPU.", "programs": ["dft", "dft", "PET-MAD-S 1.6.0", "dft-python", "simple-dftd3 1.7"], "r²SCAN+rVV10": {"core_hours": 2551.07}, "rev-vdW-DF2": {"core_hours": 344.3}, "optB88-vdW": {"core_hours": 356.53}, "HSE06-D3(BJ)": {"core_hours": 71.42, "card_hours": 0.25}, "ωB97M-V": {"core_hours": 384.66, "card_hours": 0.55}, "searches, and other runs": {"core_hours": 1027.79, "card_hours": 0.42}}}